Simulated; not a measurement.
{"formula": "BiMnVO5", "space_group": "P-1", "property": "refractive index and optical absorption", "method": {"name": "r²SCAN+U by independent particles, moved to HSE06's gap, without excitons, local fields, phonons or spin–orbit coupling", "program": "dft", "known_error": "We have no test on magnets, and in our tests on 54 other crystals with direct gaps over 1.2 eV, it missed the refractive index measured below the gap by 3% on average."}, "notes": ["In a magnet one shift for all transitions is crude, and those within an ion's own shell, which colour many such crystals, are missing. If p, d or f levels of Bi form a band edge, spin–orbit coupling mixes them, which can brighten a weak or forbidden transition, though not one that parity forbids, and can shrink the spread between polarisations.", "Spin–orbit coupling, which is left out, narrows the band gap by an estimated 0.09 eV, and may move the onsets by as much.", "The onsets share the error of HSE06's gap. In our tests on 44 magnetic insulators of 3d metals, HSE06 missed the measured gap, mostly an edge of absorption, by 0.7 eV on average, and was usually too wide.", "The remaining notes are on the crystal's structure and ground state.", "In our tests on oxides, the gap in r²SCAN with a U missed measured ones by 0.5 eV on average, and was about as often too wide as too narrow.", "r²SCAN+U can choose the wrong magnetic order, or give one to a crystal that really has none."], "caution": "The crystal's structure or ground state is in some doubt; see the notes after the results.", "structure": {"cell": {"a": 5.806, "b": 6.078, "c": 7.246, "alpha": 107.65, "beta": 100.42, "gamma": 108.58}, "sites": [["Bi", "2i", 0.3047, 0.7054, 0.2455], ["Mn", "1a", 0, 0, 0], ["Mn", "1b", 0, 0, 0.5], ["V", "2i", 0.3159, 0.6629, 0.73], ["O", "2i", 0.056, 0.6416, 0.8271], ["O", "2i", 0.072, 0.8959, 0.2351], ["O", "2i", 0.2798, 0.3748, 0.5847], ["O", "2i", 0.3275, 0.8502, 0.5774], ["O", "2i", 0.4162, 0.2194, 0.0751]], "relaxed_in": "r²SCAN+U (U = 1.7 eV on Mn and 1 eV on V)", "starting_structure": "a calculated one from the Alexandria database"}, "values": {"refractive_index_at_long_wavelengths": 2.27, "electronic_permittivity": 5.16, "refractive_index_at_589_nm": 2.5, "refractive_index_at_589_nm_by_polarisation": {"at 17° from c": 2.31, "at 33° from a": 2.49, "at 27° from b": 2.68}, "birefringence_at_long_wavelengths": 0.172, "birefringence_at_589_nm": 0.376, "abbe_number": null, "onset_of_direct_absorption_at_1_per_μm_eV": 2.29, "onset_above_band_gap_eV": 0.02, "onset_of_direct_absorption_at_10_per_μm_eV": 2.54, "direct_absorption_at_589_nm_per_μm": 0, "efficiency_of_an_ideal_solar_cell_0.5_μm_thick_by_direct_absorption_percent": 16.2}, "ground_state": {"method": "r²SCAN+U", "program": "dft", "energy_above_hull_meV_per_atom": 34, "magnetic_order": "antiferromagnetic"}, "notes_on_the_results": {"notes": ["Every transition is moved up by 0.84 eV, which makes the least direct gap 2.27 eV, as in HSE06. That is also its band gap.", "The transition across r²SCAN+U's least direct gap is forbidden or nearly so: its Kane energy 2|p|²/m is under 0.01 eV. No transition at that point up to 3.0 eV higher has a mean Kane energy of 1 eV.", "Some polarisation reaches 1 per μm at 2.27 eV, and at 2.48 eV all of them do, a spread of 0.21 eV. The first polarisation lies at 31° from b and the last at 36° from c, 88° apart.", "Up to 9 eV, the mean ε₂, smoothed by 0.1 eV, has peaks of 3.0 at 2.7 eV and 6.7 at 7.0 eV.", "The mean index rises by 0.3717 from 656 to 486 nm, for an Abbe number of 4.0, which doesn't count, since the crystal absorbs at or near those wavelengths.", "Sunlight (AM1.5G) offers 9.5 mA/cm² above the band gap of 2.27 eV, of which a film 500 nm thick on a mirror, with no reflection at its front, absorbs 9.0. With only the radiative loss of a perfect absorber with that gap, a film's efficiency would be 16.2%.", "The remaining notes are on the crystal's structure and ground state.", "The crystal's relaxation began in space group C2/c with 16 atoms in the primitive cell, and didn't keep that symmetry.", "The crystal lies 34 meV per atom above another structure of this formula, one from the Materials Project in space group P-1 too but with its atoms arranged differently."]}, "run_times": {"this_property": ["HSE06 single point with band energies (32 atoms, 18 k-points, bands at 9 k-points, spin-polarised): 75 s on 16 vCPUs (AMD EPYC).", "r²SCAN+U single point with independent-particle optics (32 atoms, 96 k-points, 281 bands, k·p interpolation between the k-points, spin-polarised): 3.7 min on 16 vCPUs (AMD EPYC).", "r²SCAN+U single point with independent-particle optics (32 atoms, 96 k-points, 1 k-point for the optics, 81 empty bands, spin-polarised): 2.1 min on 16 vCPUs (AMD EPYC).", "Together these used 1.9 vCPU-hours."]}}